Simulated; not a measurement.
{"formula": "ZrNi2Si2", "space_group": "I4/mmm", "property": "band gap", "method": {"name": "HSE06, without phonons or spin–orbit coupling", "program": "dft", "known_error": "In our tests HSE06 closed several narrow gaps, of up to 0.3 eV, and an optical one of 0.75 eV. A zero can also be false where the real crystal has a lower symmetry."}, "values": {"band_gap_eV": 0.0}, "structure": {"cell": {"a": 3.752, "c": 9.637}, "sites": [["Zr", "2a", 0, 0, 0], ["Ni", "4d", 0, 0.5, 0.25], ["Si", "4e", 0, 0, 0.3792]], "relaxed_in": "r²SCAN", "starting_structure": "a measured one from the Crystallography Open Database"}, "ground_state": {"method": "r²SCAN", "program": "dft", "energy_above_hull_meV_per_atom": 0, "band_gap_eV": 0.0, "magnetic_order": "none"}, "run_times": {"this_property": ["HSE06 single point with band energies (5 atoms, 243 k-points, bands at 11 k-points): 60 s on 16 vCPUs (Intel Xeon)."]}}